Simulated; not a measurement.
{"formula": "LaPt2Al4Si", "space_group": "P4/nmm", "property": "electric field gradients and quadrupole couplings", "method": {"name": "r²SCAN", "program": "dft", "known_error": "These runs use's own PAW data, which differ from the ground state's."}, "notes": ["The gradients are for atoms at rest. Vzz is the tensor's principal value of largest size. A coupling is the size of eQVzz/h, for the isotope's tabulated quadrupole moment Q (Stone, IAEA, INDC(NDS)-0833, 2021). A site's number counts its element's sites in the structure's order.", "Spin–orbit coupling is left out, which can move the gradients at and beside Pt. In our tests it moved some heavy elements' by next to nothing, and Bi's in Bi₂Se₃ by over half."], "caution": "Some of these results are doubtful; see the notes after them.", "structure": {"origin_choice": 2, "cell": {"a": 5.99, "c": 8.272}, "sites": [["La", "2a", 0.75, 0.25, 0], ["Pt", "2b", 0.75, 0.25, 0.5], ["Pt", "2c", 0.25, 0.25, 0.1461], ["Al", "8j", 0.0078, 0.0078, 0.3287], ["Si", "2c", 0.25, 0.25, 0.8548]], "relaxed_in": "r²SCAN", "starting_structure": "a guess, made by putting other elements into another crystal's structure, and relaxing or resizing it with learned potentials"}, "values": {"sites": {"La": {"Vzz_1e21_V_per_m2": 15.1, "asymmetry": 0.0, "isotope": "139La", "quadrupole_coupling_size_MHz": 75.1, "highest_NQR_line_MHz": 16.1}, "Pt1": {"Vzz_1e21_V_per_m2": 8.46, "asymmetry": 0.0, "Vzz_axis": "along c"}, "Pt2": {"Vzz_1e21_V_per_m2": -17.8, "asymmetry": 0.0, "Vzz_axis": "along c (towards a neighbouring Si)"}, "Al": {"Vzz_1e21_V_per_m2": 2.06, "asymmetry": 0.42, "isotope": "27Al", "quadrupole_coupling_size_MHz": 7.31, "highest_NQR_line_MHz": 2.13}, "Si": {"Vzz_1e21_V_per_m2": -1.52, "asymmetry": 0.0}}}, "ground_state": {"method": "r²SCAN", "program": "dft", "energy_above_hull_meV_per_atom": 0, "magnetic_order": "none"}, "notes_on_the_results": {"notes": ["At Pt1, a coarser mesh of k-points changes the gradient by 17%.", "At Pt2, a coarser mesh of k-points changes the gradient by 8%.", "By Löwdin's projections in the DFT code, Pt1's d orbitals hold 9.05 electrons, and dxy + dx²−y² − (dxz + dyz)/2 − dz² is −0.02, with z along the axis of Vzz; Pt2's d orbitals hold 9.00 electrons, and dxy + dx²−y² − (dxz + dyz)/2 − dz² is +0.02, with z along the axis of Vzz. These counts move charge from anions to cations, so they compare only between sites with like neighbours, and to about 0.03 electron. A positive imbalance makes Vzz more positive, but uneven p orbitals, which aren't counted, often outweigh it.", "The gradient at Pt1 and Pt2 is what is left of large parts that cancel.", "At La, Al and Si, a coarser mesh of k-points may change the gradient by up to a quarter, or by 0.04 × 10²¹ V/m² where it is small.", "We haven't compared a gradient at Pt1 and Pt2 with measurement, so the known error doesn't cover it."]}, "run_times": {"this_property": ["r²SCAN single point with electric field gradients (16 atoms, 640 k-points): 76 s on 4 vCPUs (Intel Xeon).", "r²SCAN single point with electric field gradients on a coarser k-mesh as a check (16 atoms, 294 k-points): 51 s on 4 vCPUs (Intel Xeon).", "r²SCAN single point (16 atoms, 294 k-points): 28 s on 4 vCPUs (AMD EPYC).", "Together these used 10 vCPU-minutes."]}}